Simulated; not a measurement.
{"reaction": "[Cr(SO₄)(H₂O)₅]⁺ ⇌ [Cr(SO₄)(OH)(H₂O)₄] + H⁺", "what": "Loss of a proton from Cr(III) with 1 × sulfate, at a net charge of +1", "ligand": {"name": "sulfate", "as_a_neutral_molecule": "H₂SO₄", "SMILES_without_its_movable_protons,_and_with_its_donors_numbered": "[O-:1]S([O-:2])(=[O:3])=[O:4]"}, "about": "An equilibrium in water at 25 °C and infinite dilution, of the sort that decides what wet etches, cleans and polishes dissolve and keep in solution. A complex here has one central atom, and is given in its lowest form found, with whatever number of bound waters that has. Ions and ligands are crossed to fill series, so many of these species would really precipitate, polymerise or react further, or form too slowly to be seen, and none of that is considered.", "series": ["Loss of a proton from M(III) with 1 × sulfate, at a net charge of +1", "Loss of a proton from Cr(III) with 1 × L, at a net charge of +1", "Loss of a proton from Cr(III) with n × sulfate, at a net charge of +3 − 2n", "Loss of a proton from Cr(III) with 1 × sulfate, at a net charge of q"], "method": {"solvent": "There are two models of the water, both inside a continuum. The fuller one gives each solute 12 explicit outer waters, beyond any that are bound to its centre. The other has no outer waters. The continuum has no hydrogen bonds, and hydrates small or highly charged ions too weakly, so without outer waters a reaction that neutralises charge is often too favourable by many powers of ten.", "structures": "The learned potential OrbMol-v2, with a cheap continuum and corrections from DFT, searched the number of bound waters, the donors, the protons' places, the shape and the conformation. The lowest forms were then relaxed in B3LYP-D4 by PySCF, in C-PCM water with SMD's radii, with def2-SVP on H to F, def2-TZVP on heavier atoms (less the main groups' f functions), and diffuse functions on N, chalcogens and halogens. They were ranked by their free energy in ωB97M-V, the main method, less 8 kJ/mol for each bound water, which is our estimate of its gain from outer waters. The lowest was given outer waters, as were any close second and any likely form with one or two more bound waters, which may last only among outer ones. The lowest of those was then taken, by that method and the potential's vibrations, or by DFT's own where those were in doubt. It's used in every method. The model with no outer waters uses the form from which that cluster was begun, which needn't be its own lowest. Except under its clusters, a species is described below as it is with no outer waters.", "outer_waters": "The learned potential searched about 250 arrangements of the outer waters on that form, and B3LYP-D4 relaxed the whole of the likeliest cluster in which the solute keeps its protons and ligands. Its vibrations are from one-sided differences of DFT's forces, less the potential's estimate of their anharmonic error. A solute X has the chemical potential of X(H₂O)₁₂, less that of (H₂O)₁₂ at a twelfth of the liquid's concentration. One minimum so stands for the liquid's many arrangements. Bound waters may come off as it relaxes, which leaves more than 12 outer ones, and those further ones are subtracted at water's own chemical potential. The solute's conformation isn't searched again among the waters, so it may keep an inner hydrogen bond that they would really open. A free ligand, or an ion with only water's ligands, usually has the mean of two or three independent searches. Any CCSD(T) value with outer waters is ωB97M-V's, plus what CCSD(T) changes in the reaction without them, in which each proton is for this counted as H₃O⁺ less H₂O. There is none if a species has another form among the waters.", "free_energies": "All methods share the terms for nuclear motion: a rigid rotor with B3LYP-D4's unscaled harmonic vibrations, from differences of its forces, with Grimme's free-rotor entropy for modes under about 100 cm⁻¹. Small imaginary wavenumbers, which waters' nearly free turns often give, count as real. The terms include the spin's multiplicity and the symmetry number, which for a complex and its clusters is that of its donors on the nearest ideal polyhedron, halved if it's chiral and its ligand isn't. A linear complex has the whole molecule's, if that is larger. Other forms, conformers and orbital degeneracy aren't counted. Solutes are at 1 mol/L, and water is the pure liquid.", "energies": "Final energies are single points by PySCF, in the def2-TZVPD basis with density fitting, in SMD's continuum of water at 25 °C, with SMD18's radii for Br and I and at least 2 Å for each metal. Elements past Kr have def2's scalar-relativistic core potentials, and there is no other relativity, no spin–orbit coupling and no counterpoise correction. The second continuum is C-PCM, with 1.2 times the van der Waals radii (1.32 Å for H, and at least 2.4 Å for metals) and no surface tensions. The values in a vacuum are on the same structures. There most ions with two or more negative charges don't bind their last electrons, which only the basis holds in. Open shells are unrestricted. Several fillings of the centre's open shell were tried where its levels lie close.", "water": "With outer waters, a water molecule's chemical potential is the step from (H₂O)₁₂ to (H₂O)₁₃, by the means of about 16 searches of each. Without them, it's that of one molecule in the continuum, at 55.34 mol/L.", "protons": "With outer waters, the proton's chemical potential is calculated, as the step from (H₂O)₁₂ to H⁺(H₂O)₁₂. Without them it isn't calculated: its hydration free energy is −1112.5 kJ/mol, which Tissandier and colleagues derived from measurements (as given by Kelly, Cramer and Truhlar, J. Phys. Chem. B 111, 408).", "properties": "Charges, spins and Wiberg's bond orders are of ωB97M-V's orbitals in SMD, in intrinsic atomic orbitals that are built on the free atoms' Hartree–Fock orbitals. The frontier levels are that calculation's too, where the lowest empty one is often a diffuse state, and the dipole is about the centre of mass.", "tests": "Of 464 species that were searched again with twice the starts, 13 came out over 14 kJ/mol lower with outer waters, which is 2.5 powers of ten in a constant, and 13 as much higher. The largest fall was 25 kJ/mol. Of 925 searches of outer waters on ions that had several, 1 ended over 25 kJ/mol above their middle one, or the lower of two. Such a stray is left out, but wouldn't be noticed in a complex with a ligand, which nearly always has only one. In 189 reactions with no outer waters, ωB97M-V/def2-QZVPPD was 2.9 kJ/mol from the main method on average (4.2% of their free energies' mean size). In 189 reactions with no outer waters, ωB97M-V by Psi4 was 0.9 kJ/mol from the main method on average (1.3% of their free energies' mean size).", "runs": "The runs below include those on rival forms, whose warnings needn't apply to the forms that are used."}, "doubts": ["Some of these results are doubtful; see the notes after them."], "results": [{"model": "with 12 outer waters", "equation": "[Cr(SO₄)(H₂O)₅]⁺ ⇌ [Cr(SO₄)(OH)(H₂O)₄] + H⁺", "known_error": "Against 183 pKa values of complexes and oxoacids that were measured, or follow from measured constants, ωB97M-V's values with 12 outer waters were 1.6 powers of ten off on average (26% of their mean size), with a mean error of −0.3. The other methods' average misses were: PBE0-D3(BJ) 2.2, r²SCAN-D4 2.6, CCSD(T) 2.1 (on 81). Between like-charged cases that differ only in the ion or the ligand, the 1548 changes were off by 55% of their measured mean size, and 90% of the 1221 of a power of ten or more had the right sign. Within one oxidation state, the 563 changes were off by 80% of their measured mean size, and 85% of the 362 of a power of ten or more had the right sign. The check of ωB97M-V, whose marks were 2 powers of ten, 50% and 85%, was missed. For the 50 with this case's charges, the mean error was −0.1, with a standard deviation of 2.5. For the 7 with this ion, the mean error was −0.6, with a standard deviation of 1.5. Too few have this ligand to give an error for those.", "scatter": "Independent searches of one solute's outer waters scatter by about 6 kJ/mol, which here is a standard deviation of about 1.4 in the value.", "pKa": {"ωB97M-V": 6.2, "PBE0-D3(BJ)": 5.5, "r²SCAN-D4": 4.5}, "agreement": "The 3 methods agree in sign, and span 1.7, or 27% of ωB97M-V's value. They share the structures and the model of the water, whose errors aren't in that spread."}, {"model": "with no outer waters", "equation": "[Cr(SO₄)(H₂O)₅]⁺ ⇌ [Cr(SO₄)(OH)(H₂O)₄] + H⁺", "known_error": "Against 184 pKa values of complexes and oxoacids that were measured, or follow from measured constants, ωB97M-V's values with no outer waters were 3.7 powers of ten off on average (61% of their mean size), with a mean error of −1.6. The other methods' average misses were: PBE0-D3(BJ) 3.7, r²SCAN-D4 3.6, LC-ωPBE-D3(BJ) 3.8, CCSD(T) 4.3 (on 98). Between like-charged cases that differ only in the ion or the ligand, the 1583 changes were off by 91% of their measured mean size, and 87% of the 1256 of a power of ten or more had the right sign. Within one oxidation state, the 564 changes were off by 118% of their measured mean size, and 85% of the 363 of a power of ten or more had the right sign. The check of ωB97M-V, whose marks were 2 powers of ten, 50% and 85%, was missed. For the 50 with this case's charges, the mean error was −2.6, with a standard deviation of 3.1. For the 7 with this ion, the mean error was −4.5, with a standard deviation of 3.0. Too few have this ligand to give an error for those.", "pKa": {"ωB97M-V": -1.4, "PBE0-D3(BJ)": 1.4, "r²SCAN-D4": -0.1, "LC-ωPBE-D3(BJ)": 1.5}, "agreement": "The 4 methods differ in sign, and span 2.9, or 207% of ωB97M-V's value. They share the structures and the model of the water, whose errors aren't in that spread.", "in_another_continuum": {"ωB97M-V in C-PCM": -5.1}}], "free_energy's_parts_kJ_per_mol": {"ωB97M-V energy in a vacuum": 851.3, "ωB97M-V SMD solvation": 309.4, "the protons' cited hydration": -1112.5, "B3LYP-D4 nuclear motion, with spin and symmetry": -56.1, "total with no outer waters": -7.9, "ωB97M-V change to the model with outer waters": 43.3, "total with 12 outer waters": 35.3}, "species": [{"species": "[Cr(SO₄)(H₂O)₅]⁺", "spin": "quartet", "spins_tried": ["quartet"], "ωB97M-V_⟨S²⟩": 3.765, "coordination_number": 6, "shape": "octahedral", "opposite_each_other": ["H₂O and H₂O", "H₂O and H₂O", "H₂O and sulfuryl O of SO₄"], "bonds_to_the_centre": [{"donor": "sulfuryl O of SO₄", "B3LYP-D4_lengths_Å": [1.924], "ωB97M-V_bond_orders": [0.51]}, {"donor": "H₂O", "B3LYP-D4_lengths_Å": [1.996, 1.999, 2.013, 2.024, 2.026], "ωB97M-V_bond_orders": [0.38, 0.38, 0.34, 0.33, 0.31]}], "ωB97M-V_charges_e": {"Cr": 1.58, "SO₄": -1.45, "H₂O, on average": 0.17}, "ωB97M-V_spin_on_the_centre": 2.92, "most_positive_proton": {"on": "O", "ωB97M-V_charge_e": 0.452, "B3LYP-D4_bond_length_Å": 0.974}, "ωB97M-V_levels_eV": {"highest filled": -10.387, "lowest empty": -0.097}, "ωB97M-V_dipole_D": 31.38, "ωB97M-V_SMD_solvation_energy_kJ_per_mol": -598.2, "B3LYP-D4_zero_point_energy_kJ_per_mol": 380.9, "symmetry_number": 4, "searched": {"relaxations by the learned potential": 660, "constitutions ranked by DFT": 32, "forms that DFT began to relax": 9}, "other_forms": [{"form": "[Cr(SO₄)(H₂O)₄]⁺", "spin": "quartet", "shape": "octahedral", "donors": {"sulfuryl O of SO₄": 2, "H₂O": 4}, "free_energy_above_it_with_no_outer_waters_kJ_per_mol": {"ωB97M-V": 5.9, "PBE0-D3(BJ)": 12.9, "r²SCAN-D4": 9.4, "LC-ωPBE-D3(BJ)": 9.7}}], "B3LYP-D4_harmonic_wavenumbers_cm⁻¹": "46 108 116 117 129 148 158 173 180 186 195 219 230 238 278 296 360 386 394 403 417 432 455 466 473 475 483 502 566 602 636 708 714 724 730 736 865 953 984 994 1089 1198 1580 1583 1586 1599 1601 3061 3088 3711 3714 3718 3754 3758 3787 3789 3791", "B3LYP-D4_atoms_Å": "Cr 0.000 0.000 0.000; O -1.031 -0.498 1.546; S -0.509 -1.185 2.837; O 0.123 -2.452 2.406; O -1.651 -1.388 3.708; O 0.500 -0.268 3.413; O 1.386 0.801 1.192; O 0.949 -1.759 0.025; O -0.891 1.816 -0.053; O -1.475 -0.685 -1.186; O 1.086 0.513 -1.632; H 1.244 0.504 2.142; H 2.315 0.627 0.961; H 0.732 -2.237 0.883; H 0.737 -2.366 -0.706; H -0.310 2.592 0.037; H -1.487 1.997 -0.801; H -2.044 -1.385 -0.819; H -1.236 -0.960 -2.090; H 0.692 1.152 -2.252; H 1.470 -0.201 -2.171", "its_clusters_with_outer_waters": [{"hydrogen_bonds_given_to_the_outer_waters": 8, "hydrogen_bonds_taken_from_them": 4, "ωB97M-V_charge_on_them_e": 0.6, "B3LYP-D4_bonds_to_the_centre_Å": {"sulfuryl O of SO₄": [1.972], "H₂O": [1.992, 1.995, 1.997, 2.003, 2.01]}, "ωB97M-V_chemical_potential_less_that_with_no_outer_waters_kJ_per_mol": -69.9}], "the_first_cluster's_B3LYP-D4_atoms_Å": "Cr 0.000 0.000 0.000; O -1.459 -0.153 1.318; S -1.358 -0.348 2.844; O -0.594 -1.612 3.057; O -2.714 -0.443 3.357; O -0.604 0.795 3.386; O 1.020 1.190 1.259; O 0.878 -1.602 0.794; O -0.864 1.639 -0.741; O -1.007 -1.151 -1.284; O 1.531 0.202 -1.276; H 0.539 1.257 2.121; H 1.944 0.834 1.492; H 0.426 -1.930 1.602; H 1.178 -2.362 0.222; H -0.245 2.249 -1.227; H -1.702 1.517 -1.281; H -1.688 -1.778 -0.897; H -0.463 -1.694 -1.917; H 1.382 0.092 -2.252; H 2.366 -0.297 -1.043; O -3.983 -0.289 0.100; H -3.185 -0.091 0.634; H -3.832 -1.229 -0.133; O 0.504 -2.556 -3.004; H 0.839 -1.792 -3.529; H 0.058 -3.149 -3.628; O 2.233 -1.554 3.789; H 2.501 -2.383 3.329; H 1.266 -1.508 3.658; O 1.086 3.093 -1.842; H 1.692 2.333 -1.791; H 1.029 3.305 -2.787; O -3.174 1.289 -1.965; H -3.097 0.760 -2.773; H -3.557 0.673 -1.285; O 3.322 0.169 1.912; H 2.986 -0.453 2.605; H 3.533 -0.393 1.136; O 3.655 -1.218 -0.534; H 3.273 -2.117 -0.658; H 4.465 -1.189 -1.066; O -2.832 -2.813 -0.323; H -2.513 -3.229 0.523; H -3.055 -3.546 -0.916; O -1.851 -3.844 1.977; H -2.530 -4.171 2.587; H -1.426 -3.090 2.446; O 1.947 -3.365 -0.854; H 1.961 -4.326 -0.732; H 1.473 -3.193 -1.705; O 1.255 -0.106 -3.937; H 0.545 0.405 -4.359; H 2.059 0.104 -4.439; O 3.121 -3.736 2.305; H 2.917 -3.507 1.384; H 2.660 -4.576 2.455"}, {"species": "[Cr(SO₄)(OH)(H₂O)₄]", "spin": "quartet", "spins_tried": ["quartet"], "ωB97M-V_⟨S²⟩": 3.767, "coordination_number": 6, "shape": "octahedral", "opposite_each_other": ["H₂O and H₂O", "H₂O and OH", "H₂O and sulfuryl O of SO₄"], "bonds_to_the_centre": [{"donor": "sulfuryl O of SO₄", "B3LYP-D4_lengths_Å": [1.96], "ωB97M-V_bond_orders": [0.45]}, {"donor": "OH", "B3LYP-D4_lengths_Å": [1.868], "ωB97M-V_bond_orders": [0.67]}, {"donor": "H₂O", "B3LYP-D4_lengths_Å": [2.03, 2.05, 2.053, 2.076], "ωB97M-V_bond_orders": [0.34, 0.3, 0.29, 0.27]}], "ωB97M-V_charges_e": {"Cr": 1.53, "SO₄": -1.52, "OH": -0.56, "H₂O, on average": 0.14}, "ωB97M-V_spin_on_the_centre": 2.9, "most_positive_proton": {"on": "O", "ωB97M-V_charge_e": 0.445, "B3LYP-D4_bond_length_Å": 0.973}, "ωB97M-V_levels_eV": {"highest filled": -10.063, "lowest empty": 0.505}, "ωB97M-V_dipole_D": 23.39, "ωB97M-V_SMD_solvation_energy_kJ_per_mol": -288.8, "B3LYP-D4_zero_point_energy_kJ_per_mol": 346.6, "symmetry_number": 1, "searched": {"relaxations by the learned potential": 220, "constitutions ranked by DFT": 17, "forms that DFT began to relax": 9}, "other_forms": [{"form": "[Cr(SO₄)(OH)(H₂O)₃]", "spin": "quartet", "shape": "octahedral", "donors": {"sulfuryl O of SO₄": 2, "OH": 1, "H₂O": 3}, "free_energy_above_it_with_no_outer_waters_kJ_per_mol": {"ωB97M-V": 10.0, "PBE0-D3(BJ)": 17.2, "r²SCAN-D4": 14.4, "LC-ωPBE-D3(BJ)": 13.6}}], "B3LYP-D4_harmonic_wavenumbers_cm⁻¹": "54 107 111 116 125 147 161 171 178 183 194 211 226 236 270 283 348 374 387 392 399 426 451 468 477 509 570 582 602 626 660 672 680 705 751 895 924 958 990 1078 1177 1575 1581 1596 1598 3120 3196 3725 3728 3769 3783 3790 3799 3804", "B3LYP-D4_atoms_Å": "Cr 0.000 0.000 0.000; O 1.485 -1.279 0.062; S 2.987 -0.967 0.180; O 3.705 -2.233 0.138; O 3.333 -0.083 -0.960; O 3.181 -0.251 1.463; O -0.942 -0.925 -1.321; O 1.032 1.130 -1.334; O 0.886 1.067 1.545; O -0.961 -1.060 1.468; O -1.485 1.417 -0.018; H -0.415 -1.617 -1.749; H 0.679 1.077 -2.238; H 1.976 0.795 -1.370; H 1.810 0.717 1.696; H 0.969 2.025 1.411; H -1.818 -1.441 1.209; H -1.107 -0.598 2.311; H -2.262 1.186 -0.556; H -1.830 1.704 0.846", "its_clusters_with_outer_waters": [{"hydrogen_bonds_given_to_the_outer_waters": 7, "hydrogen_bonds_taken_from_them": 8, "ωB97M-V_charge_on_them_e": 0.13, "B3LYP-D4_bonds_to_the_centre_Å": {"sulfuryl O of SO₄": [1.969], "OH": [1.917], "H₂O": [2.023, 2.031, 2.037, 2.046]}, "ωB97M-V_chemical_potential_less_that_with_no_outer_waters_kJ_per_mol": -33.7}], "the_first_cluster's_B3LYP-D4_atoms_Å": "Cr 0.000 0.000 0.000; O 1.452 -1.291 -0.315; S 2.937 -0.982 -0.497; O 3.591 -2.228 -0.902; O 3.058 0.071 -1.523; O 3.451 -0.495 0.810; O -1.238 -1.084 -0.983; O 0.559 1.057 -1.632; O 1.244 1.154 1.117; O -0.487 -0.986 1.725; O -1.425 1.409 0.367; H -0.842 -1.488 -1.784; H 0.049 0.852 -2.483; H 1.516 0.855 -1.798; H 2.144 0.780 1.219; H 1.347 2.145 0.944; H -1.045 -1.795 1.539; H -1.015 -0.398 2.329; H -2.202 1.332 -0.240; H -1.733 1.421 1.303; O 1.488 3.724 0.836; H 1.029 3.955 1.678; H 0.873 3.934 0.096; O -0.842 0.535 -3.774; H -1.728 0.623 -3.370; H -0.667 -0.435 -3.793; O -1.930 -2.974 0.723; H -1.797 -2.344 -0.045; H -2.875 -2.934 0.934; O 0.779 1.333 4.300; H 0.843 1.264 5.265; H 1.267 0.550 3.943; O 0.439 3.966 3.367; H 0.596 3.047 3.679; H -0.523 4.079 3.411; O -1.650 0.999 3.077; H -0.851 1.197 3.626; H -2.394 0.906 3.691; O -0.198 -2.122 -3.399; H 0.739 -2.443 -3.367; H -0.703 -2.831 -3.825; O 1.882 -1.024 3.267; H 1.066 -1.169 2.744; H 2.569 -0.924 2.582; O -2.986 0.719 -1.746; H -3.916 0.449 -1.729; H -2.450 -0.098 -1.513; O 2.395 -3.010 -3.320; H 2.853 -2.813 -2.472; H 2.434 -3.974 -3.409; O -0.023 3.829 -1.476; H -0.979 3.897 -1.336; H 0.146 2.866 -1.559; O 5.520 -1.851 2.106; H 4.801 -1.368 1.642; H 5.852 -1.221 2.763"}], "notes_on_the_results": {"doubts": ["[Cr(SO₄)(H₂O)₅]⁺: In a cluster with outer waters: It has an imaginary wavenumber of 142i cm⁻¹, which was counted as real, so it may not be a minimum."]}, "run_times": ["a search by a learned potential (OrbMol-v2, with a cheap continuum), with single points by B3LYP-D4 in C-PCM water in PySCF (21 atoms): 299 s on 16 vCPUs (AMD EPYC).", "relaxation of the likeliest forms by B3LYP-D4 in C-PCM water, in PySCF, 2 runs (20 to 21 atoms): 764 to 1,011 s each on 16 vCPUs (AMD EPYC).", "a search by a learned potential (OrbMol-v2, with a cheap continuum), with single points and forces by B3LYP-D4 in C-PCM water in PySCF, 3 runs (20 to 21 atoms): 434 to 499 s each on 16 vCPUs (AMD EPYC).", "a search by a learned potential (OrbMol-v2, with a cheap continuum), with single points by B3LYP-D4 in C-PCM water in PySCF (3 atoms): 18 s on 8 vCPUs (AMD EPYC).", "relaxation of the likeliest forms by B3LYP-D4 in C-PCM water, in PySCF (3 atoms): 17 s on 4 vCPUs (AMD EPYC).", "vibrations by B3LYP-D4 in C-PCM water, in PySCF (3 atoms): 5 s on 4 vCPUs (AMD EPYC).", "def2-TZVPD single points in PySCF, in four functionals in SMD water, and in ωB97M-V also in C-PCM and a vacuum, 9 runs (3 to 21 atoms): 11 to 2,166 s each on 4 vCPUs (AMD EPYC).", "vibrations by B3LYP-D4 in C-PCM water, in PySCF, 4 runs (17 to 21 atoms): 418 to 819 s each on 16 vCPUs (AMD EPYC).", "a search of outer waters by a learned potential (OrbMol-v2, with a cheap continuum), 2 runs (56 to 57 atoms): 1,062 to 1,319 s each on 32 vCPUs (AMD EPYC).", "relaxation with outer waters by B3LYP-D4 in C-PCM water, in PySCF, 2 runs (56 to 57 atoms): 1,491 to 2,341 s each on 32 vCPUs (AMD EPYC, Intel Xeon).", "vibrations with outer waters by B3LYP-D4 in C-PCM water, in PySCF, 8 runs (56 to 57 atoms): 1,959 to 3,216 s each on 32 vCPUs (AMD EPYC, Intel Xeon).", "def2-TZVPD single points in PySCF, in three functionals in SMD water, 2 runs (56 to 57 atoms): 1,222 to 1,359 s each on 32 vCPUs (AMD EPYC)."]}